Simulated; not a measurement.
{"formula": "Na6PdF8", "space_group": "Fm-3m", "property": "relaxed structure and formation energy", "method": {"name": "r²SCAN", "program": "dft", "known_error": "On oxides and halides in our tests, it missed measured formation enthalpies by 0.07 eV per atom and volumes by 1% on average. Its competing phases and elements may have used any of our builds. Put on one zero, their energies agreed within 0.13 meV per atom in nine of ten, but about one magnetic run in fifty ended in another state."}, "notes": ["A learned potential took the relaxation's first steps, and DFT finished it. No distortion of lower symmetry was looked for, except any that an order of spins or orbitals brings, so the crystal may be unstable against one.", "The hull is built from a list of measured and predicted phases of these elements, in the same method. Most of those were relaxed by a learned potential and then loosely by DFT, which in a few left the potential's cell as it was.", "In our tests the cohesive energies of 22 transition metals missed by 0.4 eV per atom on average, and a compound carries its elements' errors in proportion.", "A label such as F1 counts that element's sites, in the structure's order.", "The formation energy is relative to bcc Na, fcc Pd (ferromagnetic in r²SCAN, unlike the real metal; the moments lower that metal by about 10 meV per Pd atom) and F₂ molecules.", "Our list of phases has no other structure of this formula, so none was compared.", "Its gap is called direct or indirect in the zone of the magnetic cell, which is twice as large as the crystal's primitive cell and folds its bands.", "r²SCAN can choose the wrong magnetic order, or give one to a crystal that really has none."], "caution": "Some of these results are doubtful; see the notes after them.", "values": {"formation_energy_eV_per_atom": -2.645, "energy_above_hull_meV_per_atom": 19, "cohesive_energy_eV_per_atom": 3.82, "band_gap_eV": 2.26, "gap_is_direct": false, "least_direct_gap_eV": 2.32, "density_g_per_cm3": 3.33, "volume_Å3_per_atom": 13.16, "magnetic_order": "antiferromagnetic", "kind_of_order_is_decided_in_this_method": true, "net_moment_μB_per_formula_unit": 0.0, "dimensions_of_bonding": 3, "is_polar": false, "nearest_neighbours_Å": {"Pd–F": 2.17, "Na–F": 2.31}, "neighbours": {"Na": "6 F (2 at 2.31 and 4 at 2.32 Å) [NaF₆ octahedron, angles 83 to 97°]", "Pd": "6 F at 2.17 Å [PdF₆ octahedron]", "F1": "6 Na at 2.31 Å", "F2": "1 Pd at 2.17 Å and 4 Na at 2.32 Å"}, "shortest_distances_of_other_pairs_Å": {"Na–Na": 3.27, "Na–Pd": 3.27}, "lowest_mixture_of_other_formulas": [{"formula": "NaF", "space_group": "Fm-3m", "share_of_atoms": 0.533, "formation_energy_eV_per_atom": -2.951, "structure_is_from": "the Materials Project"}, {"formula": "Na2PdF4", "space_group": "P2_1/c", "share_of_atoms": 0.467, "formation_energy_eV_per_atom": -2.337, "structure_is_from": "the Materials Project"}], "energy_above_that_mixture_meV_per_atom": 19}, "structure": {"cell": {"a": 9.243}, "sites": [["Na", "24d", 0, 0.25, 0.25], ["Pd", "4a", 0, 0, 0], ["F", "8c", 0.25, 0.25, 0.25], ["F", "24e", 0.2347, 0, 0]], "relaxed_in": "r²SCAN", "before_relaxation": {"source": "a calculated one from the Alexandria database", "space_group": "Fm-3m", "cell": {"a": 9.428}, "sites": [["Na", "24d", 0, 0.25, 0.25], ["Pd", "4a", 0, 0, 0], ["F", "8c", 0.25, 0.25, 0.25], ["F", "24e", 0.2339, 0, 0]]}}, "notes_on_the_results": {"notes": ["Through its 6 F, Na shares edges with 8 Na and 2 Pd, and corners with 6 Na (Na–F–Na 173 to 180°). Through its 6 F, Pd shares edges with 12 Na.", "The relaxed crystal is itself among the listed phases, one from Alexandria.", "Without a U, the gap in r²SCAN of a compound with moments on an open d shell can be several times too narrow."]}, "run_times": {"relaxation_and_ground_state": ["The learned potential PET-MAD, first guess at the structure, which DFT may not use (15 atoms): 17 s on 4 vCPUs (AMD EPYC).", "r²SCAN single point, 7 runs: from 4 s (15 atoms, 4×4×4 k-mesh, spin-polarised) to 23 s (30 atoms, 108 k-points, spin-polarised) on 4 vCPUs, summing to 65 s.", "r²SCAN relaxation (15 atoms, 4×4×4 k-mesh, spin-polarised, 5 steps): 24 s on 4 vCPUs (Intel Xeon Platinum 8259CL).", "r²SCAN single point with band energies, 2 runs (30 atoms, 108 k-points, spin-polarised): 27 s (bands at 15 k-points) and 53 s (bands at 44 k-points) on 16 vCPUs (Intel Xeon).", "Together these used 28 vCPU-minutes."]}}